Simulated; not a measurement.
{"formula": "Rb2CdThS4", "space_group": "P2/m", "property": "band gap", "method": {"name": "HSE06, without phonons or spin–orbit coupling, but for the values that name the coupling", "program": "dft", "known_error": "In our tests on 150 semiconductors to which it gave 1 to 4 eV, HSE06 missed the measured gap by 0.3 eV on average, and was up to about 1 eV too narrow in ionic ones."}, "notes": ["The change that spin–orbit coupling makes to the gap is from HSE06 made self-consistent with it.", "Coordinates of k are in the reciprocal axes of the conventional cell."], "structure": {"cell": {"a": 6.969, "b": 4.147, "c": 8.062, "beta": 108.39}, "sites": [["Rb", "1a", 0, 0, 0], ["Rb", "1e", 0.5, 0.5, 0], ["Cd", "1f", 0, 0.5, 0.5], ["Th", "1g", 0.5, 0, 0.5], ["S", "2m", 0.2286, 0, 0.6901], ["S", "2n", 0.2736, 0.5, 0.2964]], "relaxed_in": "r²SCAN+rVV10", "starting_structure": "a calculated one from the Alexandria database"}, "values": {"band_gap_eV": 2.86, "gap_type": "indirect", "valence_top_at": "zone-boundary point k = (0.5, 0, 0)", "conduction_bottom_at": "Γ", "least_direct_gap_eV": 3.09, "least_direct_gap_at": "zone-boundary point k = (0.5, 0, −0.5)", "band_gap_with_spin_orbit_eV": 2.86, "least_direct_gap_with_spin_orbit_eV": 3.09}, "ground_state": {"method": "r²SCAN+rVV10", "program": "dft", "energy_above_hull_meV_per_atom": 38, "band_gap_eV": 2.38, "band_gap_with_spin_orbit_eV": 2.37, "magnetic_order": "none"}, "run_times": {"this_property": ["HSE06 single point with band energies, 2 runs (8 atoms): 10 s (16 k-points, bands at 1 k-point) and 31 s (50 k-points, bands at 9 k-points) on 16 vCPUs (Intel Xeon).", "HSE06+SOC single point with band energies (8 atoms, 16 k-points, bands at 1 k-point): 52 s on 16 vCPUs (Intel Xeon).", "Together these used 25 vCPU-minutes."]}}